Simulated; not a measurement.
{"formula": "NiSeO4", "space_group": "Pmn2_1", "property": "electric field gradients and quadrupole couplings", "method": {"name": "r²SCAN+U (U = 2.4 eV on Ni)", "program": "our DFT code", "known_error": "In our tests on 74 crystals, none a known magnet or with a U, 83 quadrupole couplings lay typically 10% from the measured ones, but small ones can be far off, and in four salts with nearly degenerate d orbitals Fe's Mössbauer splittings were mostly 1.6 to 3 times too large."}, "notes": ["The gradients are for atoms at rest. Vzz is the tensor's principal value of largest size. A coupling is the size of eQVzz/h, for the isotope's tabulated quadrupole moment Q (Stone, IAEA, INDC(NDS)-0833, 2021). A site's number counts its element's sites in the structure's order.", "The gradient at Ni is less sure than the known error says. In our repeats of gradients over 0.3 × 10²¹ V/m² that passed our other checks, our DFT code's and VASP's sizes differed by over a quarter at 17 of 48 sites of Ni and 12 of 44 of Ir, against 4% of all others.", "The gradients are those of the magnetic state, whose order, uneven filling of the orbitals or slight distortion can give a site a gradient or an asymmetry that the structure's symmetry forbids. Where it makes a site's atoms differ, the largest is given. An NQR line leaves out the hyperfine field of that order, which would split it.", "The remaining notes are on the crystal's structure and ground state.", "In our tests on oxides of divalent Mn or Ni, the gap in r²SCAN with a U was mostly too narrow, by up to 1.8 eV.", "r²SCAN+U can choose the wrong magnetic order, or give one to a crystal that really has none."], "values": {"sites": {"Ni": {"Vzz_1e21_V_per_m2": 1.82, "asymmetry": 0.16, "isotope": "61Ni", "quadrupole_coupling_size_MHz": 7.13, "highest_NQR_line_MHz": 3.58}, "Se": {"Vzz_1e21_V_per_m2": -5.59, "asymmetry": 0.11}, "O1": {"Vzz_1e21_V_per_m2": 19.4, "asymmetry": 0.08, "Vzz_axis": "towards a neighbouring Se", "isotope": "17O", "quadrupole_coupling_size_MHz": 12.0, "highest_NQR_line_MHz": 3.59}, "O2": {"Vzz_1e21_V_per_m2": 18.5, "asymmetry": 0.18, "Vzz_axis": "towards a neighbouring Se", "isotope": "17O", "quadrupole_coupling_size_MHz": 11.5, "highest_NQR_line_MHz": 3.42}, "O3": {"Vzz_1e21_V_per_m2": 16.2, "asymmetry": 0.58, "Vzz_axis": "towards a neighbouring Se", "isotope": "17O", "quadrupole_coupling_size_MHz": 10.0, "highest_NQR_line_MHz": 2.85}}}, "structure": {"cell": {"a": 5.84, "b": 4.914, "c": 4.773}, "sites": [["Ni", "2a", 0, 0.0447, 0], ["Se", "2a", 0, 0.6516, 0.4249], ["O", "2a", 0, 0.3392, 0.319], ["O", "2a", 0, 0.685, 0.7644], ["O", "4b", 0.2183, 0.8251, 0.2802]], "relaxed_in": "r²SCAN+U (U = 2.4 eV on Ni)", "starting_structure": "a calculated one from the Alexandria database"}, "ground_state": {"method": "r²SCAN+U", "program": "our DFT code", "energy_above_hull_meV_per_atom": 56, "magnetic_order": "antiferromagnetic"}, "notes_on_the_results": {"notes": ["By Löwdin's projections, O1's p orbital along the axis of Vzz holds 1.37 electrons, and the two across it 1.81 each on average; O2's p orbital along the axis of Vzz holds 1.37 electrons, and the two across it 1.81 each on average; O3's p orbital along the axis of Vzz holds 1.40 electrons, and the two across it 1.82 each on average. These counts move charge from anions to cations, so they compare only between sites with like neighbours, and to about 0.03 electron. In our tests such counts followed large changes of a gradient, but not always those of about 10%.", "The remaining notes are on the crystal's structure and ground state.", "The crystal lies 56 meV per atom above another structure of this formula, a measured one (COD 1537319) in space group Cmcm."]}, "run_times": {"this_property": ["Our DFT code, r²SCAN+U single point with electric field gradients (24 atoms, 128 k-points, spin-polarised): 57 s on 16 vCPUs (Intel Xeon).", "Our DFT code, r²SCAN+U single point (24 atoms, 128 k-points, spin-polarised): 63 s on 16 vCPUs (Intel Xeon).", "Together these used 32 vCPU-minutes."]}}